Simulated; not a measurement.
{"formula": "KPdPS4", "space_group": "P4_2/mnm", "property": "effective masses", "method": {"name": "r²SCAN+rVV10 without spin–orbit coupling or phonons, as the bare bands' conductivity masses, averaged over each edge's carriers at 300 K", "program": "The DFT code and BoltzTraP2 26.3.1", "known_error": "We have no test on bands as narrow as its holes', whose masses depend strongly on the functional, and whose real carriers often hop as small polarons, while in our tests the electrons' masses of 12 semiconductors were 8% off HSE06's."}, "notes": ["A carrier's mass is the harmonic mean over directions.", "The distance to the next band is the least at one k-point, among the states within 0.1 eV of the edge.", "Spin–orbit coupling splits a degenerate valence top, and can make the holes' density-of-states mass lighter.", "The remaining notes are on the crystal's structure and ground state.", "A real form can lie above another if it is made at high pressure or temperature. DFT can also misrank two forms, as r²SCAN puts rutile above anatase, and hcp Co above bcc.", "The gap in r²SCAN+rVV10 is typically 20 to 30% too narrow, by our tests."], "structure": {"cell": {"a": 8.573, "c": 10.378}, "sites": [["K", "4d", 0, 0.5, 0.25], ["Pd", "2a", 0, 0, 0], ["Pd", "2b", 0, 0, 0.5], ["P", "4f", 0.2492, 0.2492, 0], ["S", "8i", 0.2288, 0.4873, 0], ["S", "8j", 0.1426, 0.1426, 0.1524]], "relaxed_in": "r²SCAN+rVV10", "starting_structure": "a calculated one from the Materials Project"}, "values": {"electron_mass_mₑ": 0.8, "electron_masses_by_direction_mₑ": {"in the ab plane": 0.59, "along c": 3.0}, "electron_density_of_states_mass_mₑ": 0.95, "effective_density_of_conduction_states_at_300_K_per_cm3": 2.3e+19, "conduction_bottom_at": "Γ", "distance_to_the_next_conduction_band_eV": 0.05, "hole_mass_mₑ": 3.8, "hole_masses_by_direction_mₑ": {"in the ab plane": 2.7, "along c": 18}, "hole_density_of_states_mass_mₑ": 10, "effective_density_of_valence_states_at_300_K_per_cm3": 8.2e+20, "valence_top_at": "M", "distance_to_the_next_valence_band_eV": 0.0}, "ground_state": {"method": "r²SCAN+rVV10", "program": "dft", "energy_above_hull_meV_per_atom": 8, "magnetic_order": "none"}, "notes_on_the_results": {"notes": ["The valence band comes within 0.02 eV of its top at Γ too.", "Two bands meet at the valence top.", "The remaining notes are on the crystal's structure and ground state.", "The crystal lies 8 meV per atom above another structure of this formula, one from OQMD in space group I4/mcm."]}, "run_times": {"this_property": ["r²SCAN+rVV10 single point with band energies, 6 runs (28 atoms, 3×3×3 k-mesh): from 9 s (bands at 15 k-points) to 72 s (bands at 320 k-points) on 16 vCPUs (AMD EPYC), summing to 4.5 min.", "r²SCAN+rVV10 single point with band energies (28 atoms, 3×3×3 k-mesh, bands at 1 k-point): 20 s on 4 vCPUs (AMD EPYC).", "BoltzTraP2, band interpolation and Boltzmann transport (28 atoms, 12 bands, 414 irreducible k-points): 9 s on 4 vCPUs (AMD EPYC).", "Together these used 75 vCPU-minutes."]}}